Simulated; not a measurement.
{"series": "Binding of C₂O₄²⁻, to give Y(III) with n × oxalate, at a net charge of +3 − 2n", "what_changes": "the number of ligands, n", "about": "These values are gathered from the members' own records, and the series may have further members that aren't given here. A pair of members is compared in the methods that have both. The methods disagree on it if two put it in opposite orders, each by more than any stated margin, and it's otherwise too close to tell if one is within that margin. Signs are counted likewise. A percentage is null where the mean size is within the margin. Agreement between methods doesn't show that they're right.", "quantities": [{"quantity": "log₁₀ K of binding, with 12 outer waters", "methods_and_checks": ["Single points in def2-TZVPD and SMD water, with any CCSD(T) in a local approximation (DLPNO) and near its basis limit, on B3LYP-D4's structures and vibrations of the lowest forms that a learned potential proposed, at 25 °C. Any CCSD(T) has ωB97M-V's outer waters. All methods share their arrangements, which scatter by about 6 kJ/mol a solute, so small differences between members may be chance. Against 553 binding constants that were measured, or follow from measured constants, ωB97M-V's values with 12 outer waters were 2.5 powers of ten off on average (50% of their mean size), with a mean error of +1.8. The other methods' average misses were: PBE0-D3(BJ) 3.3, r²SCAN-D4 2.9, CCSD(T) 2.5 (on 131). Between like-charged cases that differ only in the ion or the ligand, the 2741 changes were off by 67% of their measured mean size, and 92% of the 1754 of a power of ten or more had the right sign. Within one oxidation state, the 2708 changes were off by 67% of their measured mean size, and 92% of the 1736 of a power of ten or more had the right sign. The check of ωB97M-V, whose marks were 2 powers of ten, 50% and 85%, was missed."], "members": [{"member": "n = 1", "note": "[Y(H₂O)₈]³⁺ + C₂O₄²⁻ ⇌ [Y(C₂O₄)(H₂O)₇]⁺ + H₂O.", "ωB97M-V": 8.7, "PBE0-D3(BJ)": 7.1, "r²SCAN-D4": 8.3}, {"member": "n = 2", "note": "[Y(C₂O₄)(H₂O)₇]⁺ + C₂O₄²⁻ ⇌ [Y(C₂O₄)₂(H₂O)₄]⁻ + 3 H₂O.", "ωB97M-V": 5.6, "PBE0-D3(BJ)": 9.2, "r²SCAN-D4": 6.6}], "agreement": {"margin": 0.5, "all methods": {"on_each_member's_sign": {"agree": 2, "disagree": 0}, "on_each_pair's_order": {"agree": 0, "disagree": 1}}, "PBE0-D3(BJ) against ωB97M-V": {"on_each_member's_sign": {"agree": 2, "disagree": 0}, "on_each_pair's_order": {"agree": 0, "disagree": 1}, "mean_difference": 1.0, "mean_absolute_difference_as_percent_of_the_mean_size": 36.4, "mean_absolute_difference_in_changes_between_members_as_percent_of_their_mean_size": 167.7}, "r²SCAN-D4 against ωB97M-V": {"on_each_member's_sign": {"agree": 2, "disagree": 0}, "on_each_pair's_order": {"agree": 1, "disagree": 0}, "mean_difference": 0.3, "mean_absolute_difference_as_percent_of_the_mean_size": 9.8, "mean_absolute_difference_in_changes_between_members_as_percent_of_their_mean_size": 45.2}}}, {"quantity": "log₁₀ K of binding, with no outer waters", "methods_and_checks": ["Single points in def2-TZVPD and SMD water, with any CCSD(T) in a local approximation (DLPNO) and near its basis limit, on B3LYP-D4's structures and vibrations of the lowest forms that a learned potential proposed, at 25 °C. Each species' form was chosen by ωB97M-V, allowing for outer waters, and so needn't be its lowest without them, or in another method. Against 553 binding constants that were measured, or follow from measured constants, ωB97M-V's values with no outer waters were 9.3 powers of ten off on average (185% of their mean size), with a mean error of +9.3. The other methods' average misses were: PBE0-D3(BJ) 10.0, r²SCAN-D4 10.1, LC-ωPBE-D3(BJ) 10.4, CCSD(T) 9.1 (on 188). Between like-charged cases that differ only in the ion or the ligand, the 2741 changes were off by 121% of their measured mean size, and 93% of the 1754 of a power of ten or more had the right sign. Within one oxidation state, the 2708 changes were off by 120% of their measured mean size, and 93% of the 1736 of a power of ten or more had the right sign. The check of ωB97M-V, whose marks were 2 powers of ten, 50% and 85%, was missed."], "members": [{"member": "n = 1", "note": "[Y(H₂O)₈]³⁺ + C₂O₄²⁻ ⇌ [Y(C₂O₄)(H₂O)₇]⁺ + H₂O.", "ωB97M-V": 12.8, "PBE0-D3(BJ)": 11.4, "r²SCAN-D4": 12.9, "LC-ωPBE-D3(BJ)": 11.4}, {"member": "n = 2", "note": "[Y(C₂O₄)(H₂O)₇]⁺ + C₂O₄²⁻ ⇌ [Y(C₂O₄)₂(H₂O)₄]⁻ + 3 H₂O.", "ωB97M-V": 15.4, "PBE0-D3(BJ)": 16.1, "r²SCAN-D4": 15.0, "LC-ωPBE-D3(BJ)": 16.6}], "agreement": {"margin": 0.5, "all methods": {"on_each_member's_sign": {"agree": 2, "disagree": 0}, "on_each_pair's_order": {"agree": 1, "disagree": 0}}, "PBE0-D3(BJ) against ωB97M-V": {"on_each_member's_sign": {"agree": 2, "disagree": 0}, "on_each_pair's_order": {"agree": 1, "disagree": 0}, "mean_difference": -0.35, "mean_absolute_difference_as_percent_of_the_mean_size": 7.4, "mean_absolute_difference_in_changes_between_members_as_percent_of_their_mean_size": 80.8}, "r²SCAN-D4 against ωB97M-V": {"on_each_member's_sign": {"agree": 2, "disagree": 0}, "on_each_pair's_order": {"agree": 1, "disagree": 0}, "mean_difference": -0.15, "mean_absolute_difference_as_percent_of_the_mean_size": 1.8, "mean_absolute_difference_in_changes_between_members_as_percent_of_their_mean_size": 19.2}, "LC-ωPBE-D3(BJ) against ωB97M-V": {"on_each_member's_sign": {"agree": 2, "disagree": 0}, "on_each_pair's_order": {"agree": 1, "disagree": 0}, "mean_difference": -0.1, "mean_absolute_difference_as_percent_of_the_mean_size": 9.2, "mean_absolute_difference_in_changes_between_members_as_percent_of_their_mean_size": 100.0}}}, {"quantity": "the product's shortest bond from the centre to that ligand, in Å", "methods_and_checks": ["B3LYP-D4 in C-PCM water, with no outer waters. Each species' form was chosen by ωB97M-V, allowing for outer waters, and so needn't be its lowest without them, or in another method."], "members": [{"member": "n = 1", "note": "In [Y(C₂O₄)(H₂O)₇]⁺.", "B3LYP-D4": 2.332}, {"member": "n = 2", "note": "In [Y(C₂O₄)₂(H₂O)₄]⁻.", "B3LYP-D4": 2.315}]}]}